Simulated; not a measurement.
{"reaction": "TiCp(OMe)3 + H2 → TiCpH(OMe)2 + MeOH", "what": "Exchange of OMe in (cyclopentadienyl)trimethoxotitanium with H2, in the gas", "ligands": {"Cp": "cyclopentadienyl", "OMe": "methoxo"}, "about": "Each species is calculated as one uncharged molecule in vacuum, in its lowest form found, whatever its form in a real solid, liquid or vapour. Molecules are chosen to fill series, and some have never been made.", "series": ["Exchange of OMe in Ti(OMe)3Z with H2, in the gas", "Exchange of OMe in TiCp(OMe)3 with a co-reactant, in the gas"], "method": {"program": "The DFT code, in Gaussian basis sets, with all electrons and scalar relativity (X2C).", "structures": "Shapes, conformers and spins were searched with the learned potential OrbMol-v2. The lowest few of each spin were then relaxed in PBE0-D3(BJ), which also gave the harmonic vibrations. That used x2c-TZVPPall on C and H, and the energies' basis on other atoms.", "energies": "Single points on those structures, each with a search for lower electronic states, in x2c-TZVPPall (quadruple zeta from K on) with added diffuse functions, and with no counterpoise correction. Open shells are unrestricted, and so is a singlet where that lowers it. Each species has the spin that is lowest in ωB97M-V, which is the main method. ωB97M(2) is a double hybrid.", "CCSD(T)": "On restricted Hartree–Fock orbitals, in x2c-TZVPPall, plus MP2's change on going to x2c-QZVPPall with added diffuse functions. Hf to Hg instead have cc-pwCVTZ-PP and cc-pwCVQZ-PP, with core potentials. The valence is correlated, with any shells just under it, and the rest is frozen. It isn't extrapolated to a complete basis.", "thermal_terms": "An ideal gas at 1 bar, of rigid rotors with PBE0-D3(BJ)'s unscaled harmonic vibrations. The entropy of modes under about 100 cm⁻¹ is damped by Grimme's formula. Only one conformer counts, so entropies and free energies of floppy molecules are rough. All the methods share these terms, and the spin–orbit shift.", "charges_and_bond_orders": "Intrinsic charges and spin populations come from the DFT code's own form of intrinsic atomic orbitals, and bond orders are Wiberg–Mayer indices in similar orbitals.", "spin_orbit_coupling": "Only degenerate radicals' first-order lowering is counted, from their PBE0 orbitals, or for a free atom from the DFT code's built-in PBE atom."}, "check_against_measurements": "This reaction counts as unchecked, as the check had too few cases like it. On 30 measured exchange enthalpies (nearly all the mean, per ligand, of replacing all of a centre's halides, methyls or hydrides with HF or water), ωB97M-V is off by a mean of 5 kJ/mol (11%), and passes the marks that were set beforehand.", "check_of_the_search": "Of 139 random reactions that were searched again, with 2.5 times the effort and other random starts, 0 of 263 species and 2 of 32 saddles came out over 4 kJ/mol lower. The largest fall in a barrier was 41 kJ/mol (13%). The reaction enthalpies moved by a mean of 0.1 kJ/mol (0.04%). That leaves out 1 whose repeat hadn't ended.", "products_less_reactants": {"enthalpy_at_298_K_kJ_per_mol": {"ωB97M-V": 105.8, "PBE0-D3(BJ)": 108.6, "r²SCAN-D4": 129.0, "ωB97M(2)": 113.4, "CCSD(T)": 113.8}, "agreement": "The 5 values agree on its sign. They span 23 kJ/mol, or 22% of ωB97M-V's.", "its_parts_kJ_per_mol": {"ωB97M-V electronic energy": 93.7, "spin–orbit shift": 0.0, "PBE0-D3(BJ) zero-point energy": 18.3, "heating to 298 K": -6.3}, "PBE0-D3(BJ)_entropy_at_298_K_J_per_mol_K": 36, "ωB97M-V_Gibbs_energy_at_1_bar_kJ_per_mol": {"298 K": 95, "500 K": 87, "700 K": 80}, "D3(BJ)_dispersion's_part_of_PBE0's_value_kJ_per_mol": 9.7}, "barrier": {"path": "One step, in the reactant's spin, in which one molecule of the co-reactant binds to the centre, and passes a hydrogen to the leaving ligand's donor atom. No other mechanism was searched, and one may be faster.", "search": "It's the lowest found in 40 tries with the learned potential OrbMol-v2, refined in PBE0-D3(BJ). Only the potential's own saddle, which lies close by, was followed downhill to both sides.", "check_against_measurements": "This kind of step is unchecked, as the check had no such case. A check on 9 measured activation energies (of β-hydride elimination from alkyls of B, Al and Ga, and of the decay of SiH4, Si2H6 and GeH4) missed its marks, as only 5 gave a saddle in PBE0. With ωB97M-V added for such saddles, 9 of the same cases give one, and ωB97M-V is off by a mean of 10 kJ/mol (6.3%), and most on Si2H6, whose saddle lies under its products. Its changes between like molecules are 83% off, and too few are clear for a verdict.", "from_the_separate_reactants_to_the_saddle_without_tunnelling": {"enthalpy_at_298_K_kJ_per_mol": {"ωB97M-V": 145.2, "PBE0-D3(BJ)": 134.8, "r²SCAN-D4": 136.7, "ωB97M(2)": 144.5, "CCSD(T)": 146.9}, "agreement": "The 5 values agree on its sign. They span 12 kJ/mol, or 8% of ωB97M-V's.", "its_parts_kJ_per_mol": {"ωB97M-V electronic energy": 142.1, "spin–orbit shift": 0.0, "PBE0-D3(BJ) zero-point energy": 11.9, "heating to 298 K": -8.8}, "PBE0-D3(BJ)_entropy_at_298_K_J_per_mol_K": -134, "ωB97M-V_Gibbs_energy_at_1_bar_kJ_per_mol": {"298 K": 185, "500 K": 211, "700 K": 238}, "D3(BJ)_dispersion's_part_of_PBE0's_value_kJ_per_mol": -7.3}, "saddle_in_PBE0-D3(BJ)": {"imaginary_wavenumber_cm⁻¹": 1052, "breaking": [{"bond": "H–H", "length_Å": 1.047, "order": 0.39}, {"bond": "Ti–O", "length_Å": 2.075, "order": 0.45}], "forming": [{"bond": "O–H", "length_Å": 1.174, "order": 0.42}, {"bond": "Ti–H", "length_Å": 1.934, "order": 0.34}], "moving_hydrogen's_intrinsic_charge_e": 0.26, "centre's_intrinsic_charge_e": 1.37, "atoms_Å": "Ti 0.000 0.000 0.000; C 0.417 0.008 -2.369; C 1.487 -0.687 -1.759; C 2.182 0.215 -0.934; C 1.527 1.459 -1.004; C 0.441 1.331 -1.901; H -0.312 -0.418 -3.038; H 1.720 -1.731 -1.900; H 3.019 -0.019 -0.295; H 1.782 2.340 -0.437; H -0.269 2.106 -2.147; C -2.769 1.117 -0.400; O -1.553 0.877 0.225; H -2.651 1.819 -1.234; H -3.472 1.555 0.315; H -3.198 0.188 -0.792; C 1.140 -2.800 0.884; O 0.050 -1.926 0.772; H 2.006 -2.272 1.293; H 1.419 -3.225 -0.086; H 0.883 -3.622 1.557; C 0.175 0.411 2.824; O 0.778 0.537 1.570; H 0.856 0.785 3.595; H -0.066 -0.634 3.051; H -0.756 0.990 2.867; H -1.167 -1.281 -0.859; H -0.651 -1.876 -0.169"}}, "rates": {"method": "Transition-state theory for this one path, with no tunnelling or recrossing, for a free precursor molecule in 100 Pa of the co-reactant. It's capped where the step or its reverse would outrun the collisions of hard spheres 5 Å across. It's the forward rate alone, in the high-pressure limit, so a small molecule at a reactor's pressure can be far slower, and a surface far faster. The rates aren't checked against measurements, and an error of 10 kJ/mol changes one 8-fold at 300 °C. The methods share their entropies, whose error can be tenfold too, and isn't in the spread.", "200 °C": {"log10_of_the_rate_per_s": {"ωB97M-V": -13.0, "PBE0-D3(BJ)": -11.8, "r²SCAN-D4": -12.0, "ωB97M(2)": -12.9, "CCSD(T)": -13.1}, "spread_across_methods_in_powers_of_ten": 1.3, "in_ωB97M-V": {"set_by": "the saddle", "ΔH_kJ_per_mol": 142, "log10_of_the_prefactor_of_exp(−ΔH/RT)_per_s": 2.8}}, "300 °C": {"log10_of_the_rate_per_s": {"ωB97M-V": -10.1, "PBE0-D3(BJ)": -9.1, "r²SCAN-D4": -9.3, "ωB97M(2)": -10.0, "CCSD(T)": -10.2}, "spread_across_methods_in_powers_of_ten": 1.1, "in_ωB97M-V": {"set_by": "the saddle", "ΔH_kJ_per_mol": 141, "log10_of_the_prefactor_of_exp(−ΔH/RT)_per_s": 2.8}}, "400 °C": {"log10_of_the_rate_per_s": {"ωB97M-V": -8.1, "PBE0-D3(BJ)": -7.3, "r²SCAN-D4": -7.4, "ωB97M(2)": -8.0, "CCSD(T)": -8.2}, "spread_across_methods_in_powers_of_ten": 0.9, "in_ωB97M-V": {"set_by": "the saddle", "ΔH_kJ_per_mol": 141, "log10_of_the_prefactor_of_exp(−ΔH/RT)_per_s": 2.9}}}, "species": [{"species": "TiCp(OMe)3", "name": "(cyclopentadienyl)trimethoxotitanium", "formula": "C8H14O3Ti", "spin": "singlet", "starts_relaxed": {"by the learned potential": 32, "by DFT, until clearly higher": 3}, "in_PBE0-D3(BJ)": {"bonds_to_the_centre": [{"ligand": "Cp", "count": 1, "binds": "by 5 of its 5 possible donor atoms", "distances_Å": {"Ti–C": [2.373, 2.377, 2.378, 2.394, 2.395]}, "sum_of_those_bonds'_orders": 1.08, "ligand's_intrinsic_charge_e": -0.35}, {"ligand": "OMe", "count": 2, "distances_Å": {"Ti–O": 1.797}, "bond_order": 0.99, "relaxed_force_constant_N_per_m": 343, "ligand's_intrinsic_charge_e": -0.34}, {"ligand": "OMe", "count": 1, "distances_Å": {"Ti–O": 1.812}, "bond_order": 0.95, "relaxed_force_constant_N_per_m": 296, "ligand's_intrinsic_charge_e": -0.37}], "angles_degrees": {"Cp–Ti–O": [114, 115], "O–Ti–O": [103, 104, 106]}, "centre's_charge_e": {"intrinsic": 1.43, "Bader": 2.19}, "dipole_moment_D": 1.84, "highest_filled_level_eV": -6.84, "orbital_gap_eV": 6.23, "zero_point_energy_kJ_per_mol": 551.2, "entropy_at_298_K_J_per_mol_K": 526, "strongest_harmonic_infrared_bands_[cm⁻¹,km/mol]": [[828, 175], [1164, 228], [1189, 263], [1200, 642], [2984, 276]], "atoms_Å": "Ti 0.000 0.000 0.000; C -1.685 -0.288 1.652; C -1.813 -1.350 0.737; C -2.171 -0.810 -0.513; C -2.291 0.590 -0.363; C -1.992 0.911 0.969; H -1.383 -0.371 2.685; H -1.613 -2.390 0.940; H -2.302 -1.366 -1.429; H -2.526 1.293 -1.147; H -1.959 1.905 1.388; C -0.161 0.617 -3.009; O 0.304 0.386 -1.728; H 0.024 1.656 -3.305; H -1.239 0.426 -3.092; H 0.353 -0.037 -3.722; C 0.858 2.223 1.946; O 0.867 1.266 0.948; H 0.134 1.983 2.735; H 0.606 3.210 1.541; H 1.848 2.292 2.409; C 1.429 -2.254 1.358; O 1.006 -1.479 0.290; H 2.120 -3.027 1.005; H 1.951 -1.648 2.109; H 0.588 -2.756 1.855"}}, {"species": "H2", "name": "hydrogen", "formula": "H2", "smiles": "[H][H]", "spin": "singlet"}, {"species": "TiCpH(OMe)2", "name": "(cyclopentadienyl)hydridodimethoxotitanium", "formula": "C7H12O2Ti", "spin": "singlet", "starts_relaxed": {"by the learned potential": 32, "by DFT, until clearly higher": 2}, "in_PBE0-D3(BJ)": {"bonds_to_the_centre": [{"ligand": "Cp", "count": 1, "binds": "by 5 of its 5 possible donor atoms", "distances_Å": {"Ti–C": [2.35, 2.35, 2.365, 2.365, 2.367]}, "sum_of_those_bonds'_orders": 1.13, "ligand's_intrinsic_charge_e": -0.33}, {"ligand": "H", "count": 1, "distances_Å": {"Ti–H": 1.69}, "bond_order": 0.82, "relaxed_force_constant_N_per_m": 171, "ligand's_intrinsic_charge_e": -0.27}, {"ligand": "OMe", "count": 2, "distances_Å": {"Ti–O": 1.784}, "bond_order": 1.04, "relaxed_force_constant_N_per_m": 367, "ligand's_intrinsic_charge_e": -0.33}], "angles_degrees": {"Cp–Ti–H": [103], "Cp–Ti–O": [119], "H–Ti–O": [101], "O–Ti–O": [109]}, "centre's_charge_e": {"intrinsic": 1.25, "Bader": 2.03}, "dipole_moment_D": 2.06, "highest_filled_level_eV": -7.2, "orbital_gap_eV": 6.29, "zero_point_energy_kJ_per_mol": 460.7, "entropy_at_298_K_J_per_mol_K": 454, "strongest_harmonic_infrared_bands_[cm⁻¹,km/mol]": [[834, 183], [1204, 708], [1228, 161], [1734, 228], [2998, 201]], "atoms_Å": "Ti 0.000 0.000 0.000; C -0.507 2.103 0.919; C -1.735 1.459 0.676; C -1.803 0.316 1.501; C -0.618 0.267 2.267; C 0.184 1.365 1.904; H -0.142 2.987 0.418; H -2.473 1.755 -0.054; H -2.616 -0.389 1.544; H -0.352 -0.509 2.969; H 1.169 1.587 2.287; H -1.079 -1.283 -0.206; C 2.472 -1.361 1.241; O 1.511 -0.871 0.372; H 3.469 -1.025 0.937; H 2.463 -2.455 1.235; H 2.293 -1.024 2.270; C -0.252 1.555 -2.651; O 0.090 0.651 -1.658; H -0.878 2.365 -2.258; H 0.648 1.997 -3.091; H -0.808 1.049 -3.446"}}, {"species": "MeOH", "name": "methanol", "formula": "CH4O", "smiles": "CO", "spin": "singlet"}], "run_times": ["search over shapes, conformers and spins, with the learned potential OrbMol-v2, 4 runs (2 to 26 atoms): 10 to 173 s each on 4 vCPUs (AMD EPYC).", "PBE0-D3(BJ) relaxations and vibrations, in the DFT code (26 atoms): 368 s on 16 vCPUs (AMD EPYC).", "single points in four functionals, with PBE0's charges and bond orders, in the DFT code, 2 runs (26 to 28 atoms): 86 to 140 s each on 16 vCPUs (AMD EPYC).", "PBE0-D3(BJ) relaxations and vibrations, in the DFT code, 2 runs (2 to 6 atoms): 3 to 16 s each on 4 vCPUs (AMD EPYC).", "single points in four functionals, with PBE0's charges and bond orders, in the DFT code, 2 runs (2 to 6 atoms): 10 to 20 s each on 4 vCPUs (AMD EPYC).", "PBE0-D3(BJ) relaxations and vibrations, in the DFT code (22 atoms): 382 s on 8 vCPUs (AMD EPYC).", "single points in four functionals, with PBE0's charges and bond orders, in the DFT code (22 atoms): 131 s on 8 vCPUs (AMD EPYC).", "CCSD(T) in a triple-zeta basis, and MP2 in a quadruple-zeta one, in the DFT code, 3 runs (22 to 28 atoms): 26 to 50 s each on one H200.", "CCSD(T) in a triple-zeta basis, and MP2 in a quadruple-zeta one, in the DFT code, 2 runs (2 to 6 atoms): 3 to 5 s each on 4 vCPUs (AMD EPYC).", "search for the saddle point, with the learned potential OrbMol-v2 (28 atoms): 928 s on 4 vCPUs (AMD EPYC).", "PBE0-D3(BJ) saddle search and vibrations, in the DFT code (28 atoms): 107 s on 16 vCPUs (AMD EPYC)."]}